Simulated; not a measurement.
{"formula": "EuS", "space_group": "Fm-3m", "property": "relaxed structure and ground state", "method": {"name": "PBE", "program": "VASP 6.6.1", "in_general": "The crystal is relaxed with density functional theory in VASP, a plane-wave PAW code, using PBE, a GGA functional, with spin. DFT starts from a learned potential's guess (PET-MAD or PET-OMat) where that lies near the starting structure, and from the starting structure too where the guess goes far. A few collinear magnetic orders are tried wherever a moment survives, and the relaxation keeps the starting symmetry unless such an order lowers it. All this is at 0 K, for perfectly ordered crystals, without zero-point energy, spin–orbit coupling, a Hubbard U or long-range dispersion forces. VASP gives the energies, forces and stresses, and our own optimiser moves the atoms and the cell, with the stress corrected for the finite cutoff.", "caveats": ["The ground state's runs didn't search the filling of the open d or f shell, so a state of lower energy, perhaps with a gap, may have been missed."]}, "caution": "Some of these results are doubtful; see the notes after them.", "structure": {"cell": {"a": 5.84}, "sites": [["Eu", "4a", 0, 0, 0], ["S", "4b", 0.5, 0.5, 0.5]], "relaxed_in": "PBE", "starting_structure": "a measured one from the Crystallography Open Database", "before_relaxation": {"space_group": "Fm-3m", "cell": {"a": 5.969}, "sites": [["Eu", "4a", 0, 0, 0], ["S", "4b", 0.5, 0.5, 0.5]]}}, "values": {"volume_Å3_per_atom": 24.9, "density_g_per_cm3": 6.14, "formation_energy_eV_per_atom": -2.179, "band_gap_eV": 0.0, "magnetic_order": "ferromagnetic", "net_spin_moment_μB_per_formula_unit": 6.96, "largest_atomic_spin_moment_μB": 6.7}, "measured": ["Measured at an unlisted temperature: a = 5.969 Å (Nowacki, Zeitschrift für Kristallographie, 1938; COD 8104348). Cells that old were often given in kX units, and so may be 0.2% too short. The relaxed volume is 6.3% smaller."], "notes_on_the_results": {"notes": ["Relaxed EuS: space group Fm-3m, 2 atoms in the primitive cell, 24.90 Å³ per atom, 6.14 g/cm³", "Neighbours: Eu has 6 S at 2.92 Å [EuS₆ octahedron]. S has 6 Eu at 2.92 Å.", "Formation energy: −2.179 eV per atom, from bcc Eu (space group Im-3m, antiferromagnetic in PBE) and orthorhombic S₈ (space group Fddd).", "Magnetism: ferromagnetic, with a net moment of 6.96 μB per formula unit (μ₀M = 1.628 T). The pairs that S bridges at over 140° are Eu–S–Eu at 5.84 Å (180°). The moments within atomic spheres, whose radii are about 0.4 of each atom's shortest bond and so grow with it, are Eu 6.70, S −0.06 μB.", "This is the lowest state found from five collinear starts. On the structure relaxed from parallel spins, rougher runs with fewer k-points give the states these energies in meV per Eu, by the share of Eu–Eu pairs that are opposed: parallel, 0; 1/4 at 4.13 Å and half at 5.84 Å, +12.3; 2/3 at 4.13 Å and none at 5.84 Å, +25; half at 4.13 Å and all at 5.84 Å, +32. With each relaxed and with the full k-points, the best other state of short period lies 25 meV per Eu higher. An order that turns over less often, as with two layers up and two down, or unevenly, as with one spin in four, lies closer to parallel spins, at +12.8 meV per Eu with the full k-points, but isn't counted as the best other state. The list leaves out further states, from +34 up.", "Band gap (PBE): none, as the valence and conduction bands overlap, by at least 0.42 eV. The density of states at the Fermi level, averaged over about 0.1 eV, is 0.57 per eV per atom. Its spin polarisation is 81%, in favour of the majority spin. But PBE puts europium's filled 4f states too high, which often closes a gap, and makes what is said of the two spins unreliable. The electrons here nearly fill whole bands, so the real crystal may well be a semiconductor."], "on_the_method": {"caveats": ["The density of states at the Fermi level, averaged over about 0.1 eV, is 0.57 per eV per atom. Its spin polarisation is 81%, in favour of the majority spin. But PBE puts europium's filled 4f states too high, which often closes a gap, and makes what is said of the two spins unreliable."]}}, "run_times": {"this_calculation": ["VASP, PBE single point, 8 runs (spin-polarised): from 14 s (2 atoms, 5×5×5 k-mesh, light settings) to 6.2 min (8 atoms, 1,024 k-points) on 16 vCPUs (AMD EPYC), summing to 11 min.", "The learned potential PET-OMat, finite-difference Hessian to precondition DFT's relaxation, 4 runs: from 9 s (8 atoms) to 11 s (2 atoms) on 4 vCPUs (AMD EPYC), summing to 40 s.", "VASP, PBE relaxation, 5 runs (spin-polarised, 2 steps): from 26 s (2 atoms, 1,024 k-points) to 8.2 min (8 atoms, 1,024 k-points) on 16 vCPUs, summing to 13 min.", "VASP, PBE single point with band energies (2 atoms, 16×16×16 k-mesh, bands at 96 k-points, spin-polarised): 45 s on 16 vCPUs (AMD EPYC).", "Together these used 6.7 vCPU-hours."]}}